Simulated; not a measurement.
{"formula": "Ca2SnGeTe4", "space_group": "P2/m", "property": "relaxed structure and formation energy", "method": {"name": "r²SCAN+rVV10", "program": "our DFT code"}, "notes": ["A learned potential took the relaxation's first steps, and DFT finished it. No distortion of lower symmetry was looked for, except any that an order of spins or orbitals brings, so the crystal may be unstable against one.", "The values with spin–orbit coupling rest on a further run, with no atom moved. All the others leave it out. In our tests on six compounds, our DFT code and VASP differed by 0.01 eV per atom on average in the coupling's effect on the formation energy.", "The hull is built from a list of measured and predicted phases of these elements, in the same method. Most of those were relaxed by a learned potential and then loosely by DFT, which in a few left the potential's cell as it was.", "A label such as Ca1 counts that element's sites, in the structure's order.", "Through its 6 Te, Ca1 shares edges with 6 Ca, 4 Sn and 2 Ge, and corners with 6 Ge. Through its 6 Te, Ca2 shares edges with 6 Ca, 2 Sn and 4 Ge, and corners with 6 Sn. Through its 6 Te, Sn shares edges with 6 Ca, 2 Sn and 4 Ge, and corners with 6 Ca. Through its 6 Te, Ge shares edges with 6 Ca, 4 Sn and 2 Ge, and corners with 6 Ca.", "The formation energy is relative to fcc Ca, grey Sn, diamond Ge and trigonal Te.", "Our list of phases has no other structure of this formula, so none was compared.", "The gap in r²SCAN+rVV10 is typically 20 to 30% too narrow, by our tests.", "With spin–orbit coupling a gap in r²SCAN+rVV10 is usually too narrow, so it needn't be nearer the real one than the gap without."], "structure": {"cell": {"a": 7.668, "b": 4.421, "c": 7.736, "beta": 109.24}, "sites": [["Ca", "1a", 0, 0, 0], ["Ca", "1e", 0.5, 0.5, 0], ["Sn", "1f", 0, 0.5, 0.5], ["Ge", "1g", 0.5, 0, 0.5], ["Te", "2m", 0.2566, 0, 0.7458], ["Te", "2n", 0.2615, 0.5, 0.2607]], "relaxed_in": "r²SCAN+rVV10", "before_relaxation": {"source": "a calculated one from the Alexandria database", "space_group": "P2/m", "cell": {"a": 7.741, "b": 4.463, "c": 7.802, "beta": 109.27}, "sites": [["Ca", "1a", 0, 0, 0], ["Ca", "1e", 0.5, 0.5, 0], ["Sn", "1f", 0, 0.5, 0.5], ["Ge", "1g", 0.5, 0, 0.5], ["Te", "2m", 0.2571, 0, 0.7465], ["Te", "2n", 0.2618, 0.5, 0.2605]]}}, "values": {"formation_energy_eV_per_atom": -0.965, "energy_above_hull_meV_per_atom": 86, "cohesive_energy_eV_per_atom": 3.71, "band_gap_eV": 1.31, "gap_is_direct": true, "least_direct_gap_eV": 1.31, "density_g_per_cm3": 5.24, "volume_Å3_per_atom": 30.95, "magnetic_order": "none", "formation_energy_with_spin_orbit_eV_per_atom": -0.955, "band_gap_with_spin_orbit_eV": 1.17, "least_direct_gap_with_spin_orbit_eV": 1.17, "dimensions_of_bonding": 3, "is_polar": false, "nearest_neighbours_Å": {"Ge–Te": 3.07, "Ca–Te": 3.13, "Sn–Te": 3.15}, "neighbours": {"Ca1": "6 Te at 3.21 Å [CaTe₆ octahedron]", "Ca2": "6 Te (4 at 3.13 and 2 at 3.14 Å) [CaTe₆ octahedron]", "Sn": "6 Te at 3.15 Å [SnTe₆ octahedron]", "Ge": "6 Te at 3.07 Å [GeTe₆ octahedron]", "Te1": "1 Ge at 3.07 Å, 3 Ca (2 at 3.13 and 1 at 3.21 Å) and 2 Sn at 3.15 Å", "Te2": "2 Ge at 3.07 Å, 3 Ca (1 at 3.14 and 2 at 3.21 Å) and 1 Sn at 3.15 Å"}, "lowest_mixture_of_other_formulas": [{"formula": "CaTe", "space_group": "Fm-3m", "share_of_atoms": 0.5, "formation_energy_eV_per_atom": -1.927, "structure_is_from": "the Materials Project"}, {"formula": "GeTe", "space_group": "R-3m", "share_of_atoms": 0.25, "formation_energy_eV_per_atom": -0.069, "structure_is_from": "Alexandria"}, {"formula": "SnTe", "space_group": "Fm-3m", "share_of_atoms": 0.25, "formation_energy_eV_per_atom": -0.283, "structure_is_from": "the Materials Project"}], "energy_above_that_mixture_meV_per_atom": 86}, "notes_on_the_results": {"notes": ["No moments survive from a start with parallel spins.", "The band gap is direct, at the zone-boundary point k = (0, 0, 0.5). Here k is in the reciprocal axes of the conventional cell."], "on_the_method": {"known_error": "On compounds with a large volume per atom in our tests, it missed measured formation enthalpies by 0.06 eV per atom and volumes by 1.7% on average. Its competing phases and elements may have used any of our builds. Put on one zero, their energies agreed within 0.13 meV per atom in nine of ten, but about one magnetic run in fifty ended in another state."}}, "run_times": {"relaxation_and_ground_state": ["The learned potential PET-MAD, first guess at the structure, which DFT may not use (8 atoms): 13 s on 4 vCPUs (AMD EPYC).", "Our DFT code, r²SCAN+rVV10 single point, 2 runs (8 atoms): 10 s (32 k-points) and 13 s (36 k-points, spin-polarised) on 4 vCPUs (AMD EPYC).", "Our DFT code, r²SCAN+rVV10 relaxation (8 atoms, 36 k-points, 5 steps): 16 s on 4 vCPUs (AMD EPYC).", "Our DFT code, r²SCAN+rVV10 relaxation (8 atoms, 144 k-points, 4 steps): 11 s on 16 vCPUs (AMD EPYC).", "Our DFT code, r²SCAN+rVV10 single point with band energies (8 atoms, 36 k-points, bands at 109 k-points): 10 s on 16 vCPUs (AMD EPYC).", "Our DFT code, r²SCAN+rVV10 single point with band energies (8 atoms, 36 k-points, bands at 33 k-points): 14 s on 4 vCPUs (AMD EPYC).", "Our DFT code, r²SCAN+rVV10+SOC single point with band energies, 2 runs (8 atoms, 32 k-points): 10 s (with a search for the band edges over many further k-points) and 12 s (bands at 13 k-points) on 16 vCPUs (AMD EPYC).", "Together these used 16 vCPU-minutes."]}}